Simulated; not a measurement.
{"material": "amorphous Sc₀.₉Sr₀.₁O₁.₄₅ on 4H-SiC", "family": "amorphous insulators on GaN and silicon carbide", "design": {"channel": "4H-SiC", "host": "Sc", "guest": "Sr", "share": 0.1, "nitrogen": 0}, "what": "one cell of amorphous Sc₀.₉Sr₀.₁O₁.₄₅", "formula": "Sc38Sr4O61", "method": "Quenched from the melt with the learned potential PET-MAD, which also gave the vibrations, and relaxed with its cell in r²SCAN (our DFT code). The gap with vibrations is from one snapshot, so its difference from the gap at rest is noisy. A gap is at Γ. It passes over one filled level for every 20 anions, and up to as many empty ones that are spread over fewer than ten atoms. Our DFT code is version 0.2.0, and VASP is version 6.6.1, in our patched build r10. PET-MAD gives forces in two ways, as the gradient of its energy and by a quicker direct prediction, which needn't agree with it. This cell was quenched with the gradient, and the glasses in the method's own check against measurements with the direct forces. The optical permittivity is from r²SCAN in VASP.", "check_against_measurements": {"summary": "Barriers for holes were compared with 18 photoemission values from three groups, mostly of simple oxides on GaN. A change of insulator within one group's values was 0.63 eV off, against 1.03 eV for predicting no change, but among the metal oxides alone it was hardly better than predicting no change. Barriers for electrons failed the same check (1.6 eV off, no better than no change), and oxynitrides, the interface's own dipole and the other properties are unchecked.", "properties": {"barrier for holes": {"bar": "missed, with an error in a change of 0.63 eV, where 0.5 was allowed and predicting no change gives 1.03", "least_change_taken_as_resolved": "0.65 eV"}}, "failed": {"barrier for electrons": "an error in a change of 1.63 eV, against a bar of 0.50 and 1.60 for predicting no change"}}, "known_limit": "Against 12 measured cases on GaN and SiC, ten of this method's conduction edges were within about 0.8 eV, as often high as low. MgO's was about 3 eV too low, and that of an oxide of Al and Ti 1.5 eV too high. So a change in the barrier for electrons between insulators was no better than predicting none.", "caveats": ["By our own rule, a cell is partly crystallised if its cations' strongest Bragg peak is over half a perfect crystal's. Glassy ones have 0.15 to 0.4 of it, and some lie between.", "The hybrid's gaps of these glasses can miss those of real films by about 2 eV either way. Silica's is 9.9 eV against a measured 8.9 (Afanas'ev and Stesmans, 2000), and MgO's barriers on GaN are 2.3 eV for holes and 0.1 for electrons, against a measured 1.2 and 2.8 (Supardan and colleagues, 2019)."], "quench_ps": 13.8, "partly_crystallised": false, "density_g_cm3": 3.623, "optical_permittivity_zz": 3.918, "gap_ev": {"r2scan": 4.235, "hse06": 5.472, "dielectric_dependent_pbe0": 6.29, "dielectric_dependent_pbe0_with_vibrations": 6.018}, "cations": {"Sc": {"anions_around": 5.447, "median_bond_angstrom": 2.08}, "Sr": {"anions_around": 6.25, "median_bond_angstrom": 2.579}}, "largest_force_left_ev_angstrom": 0.044, "structure_from_learned_potential": {"lattice_angstrom": [[11.174, 0.0, 0.0], [0.0, 11.174, 0.0], [0.0, 0.0, 11.174]], "sites_fractional": [["O", 0.9086, 0.2558, 0.6886], ["O", 0.0798, 0.4402, 0.4189], ["O", 0.1472, 0.6812, 0.3219], ["Sc", 0.1215, 0.0604, 0.2035], ["O", 0.6401, 0.3456, 0.1056], ["O", 0.9593, 0.7954, 0.0651], ["Sc", 0.0907, 0.5232, 0.7993], ["O", 0.4197, 0.1812, 0.0398], ["O", 0.0335, 0.2038, 0.2744], ["Sc", 0.1942, 0.1164, 0.5765], ["O", 0.1679, 0.3956, 0.1961], ["O", 0.5072, 0.6763, 0.8866], ["Sc", 0.4638, 0.9222, 0.4827], ["Sc", 0.6745, 0.4035, 0.5235], ["O", 0.3911, 0.9549, 0.9277], ["Sc", 0.049, 0.2268, 0.8215], ["O", 0.5943, 0.5311, 0.4191], ["Sc", 0.6965, 0.8606, 0.6261], ["O", 0.2798, 0.9594, 0.5324], ["Sc", 0.8, 0.9174, 0.143], ["Sc", 0.2214, 0.8349, 0.4072], ["Sc", 0.9935, 0.3753, 0.5759], ["Sc", 0.4645, 0.6274, 0.5193], ["O", 0.5177, 0.782, 0.6182], ["O", 0.1721, 0.9897, 0.0405], ["Sc", 0.2425, 0.8462, 0.9459], ["O", 0.653, 0.4288, 0.8806], ["O", 0.8909, 0.5988, 0.2629], ["Sr", 0.5057, 0.9981, 0.12], ["O", 0.6726, 0.1873, 0.8648], ["Sc", 0.6578, 0.0742, 0.3878], ["O", 0.6049, 0.2684, 0.3815], ["Sc", 0.3081, 0.1203, 0.9043], ["O", 0.4805, 0.0329, 0.3271], ["Sc", 0.7683, 0.0382, 0.833], ["O", 0.3935, 0.7709, 0.3975], ["O", 0.2963, 0.8202, 0.7663], ["Sc", 0.1515, 0.8805, 0.6842], ["Sc", 0.4265, 0.1967, 0.3826], ["O", 0.2949, 0.2455, 0.4948], ["Sc", 0.6242, 0.5758, 0.7758], ["Sc", 0.316, 0.5665, 0.9388], ["Sc", 0.9467, 0.8924, 0.4499], ["Sc", 0.5545, 0.1411, 0.706], ["O", 0.7512, 0.6114, 0.0086], ["Sc", 0.1422, 0.5964, 0.488], ["O", 0.7696, 0.4911, 0.6697], ["O", 0.8038, 0.9124, 0.9525], ["Sc", 0.469, 0.8351, 0.7935], ["Sc", 0.5697, 0.4126, 0.2597], ["Sc", 0.5324, 0.3022, 0.9558], ["Sc", 0.9997, 0.7337, 0.2249], ["O", 0.4253, 0.2223, 0.802], ["O", 0.6432, 0.8209, 0.1363], ["O", 0.0226, 0.5506, 0.6167], ["O", 0.8452, 0.0794, 0.4072], ["O", 0.6457, 0.9046, 0.4545], ["O", 0.1384, 0.5111, 0.9742], ["O", 0.1639, 0.2439, 0.9799], ["O", 0.9418, 0.0445, 0.1314], ["O", 0.7971, 0.0086, 0.6568], ["O", 0.2668, 0.1632, 0.2567], ["O", 0.7104, 0.064, 0.2087], ["O", 0.842, 0.3833, 0.4496], ["O", 0.31, 0.5469, 0.4937], ["O", 0.7362, 0.7268, 0.7603], ["Sc", 0.8532, 0.7332, 0.9247], ["O", 0.8402, 0.7714, 0.5374], ["O", 0.4039, 0.3579, 0.2718], ["Sc", 0.5875, 0.6752, 0.0542], ["Sr", 0.3371, 0.3908, 0.6648], ["O", 0.1116, 0.7741, 0.5384], ["O", 0.9557, 0.6437, 0.8186], ["Sr", 0.3219, 0.5832, 0.2396], ["O", 0.0619, 0.2197, 0.5088], ["O", 0.0951, 0.9235, 0.3177], ["O", 0.1182, 0.3601, 0.7201], ["O", 0.5425, 0.5811, 0.1902], ["O", 0.5217, 0.5137, 0.6486], ["O", 0.5957, 0.9654, 0.7619], ["O", 0.0375, 0.9962, 0.5779], ["Sc", 0.059, 0.3753, 0.0523], ["Sc", 0.3105, 0.2992, 0.1244], ["O", 0.8901, 0.3535, 0.1572], ["O", 0.9166, 0.3678, 0.9141], ["Sr", 0.6995, 0.7098, 0.3341], ["O", 0.8707, 0.8398, 0.2931], ["Sc", 0.8724, 0.641, 0.6607], ["O", 0.397, 0.4209, 0.0071], ["Sc", 0.0002, 0.9652, 0.9696], ["Sc", 0.7772, 0.4313, 0.0276], ["Sc", 0.9352, 0.4405, 0.3106], ["Sc", 0.8658, 0.1703, 0.2315], ["O", 0.9375, 0.0952, 0.8674], ["O", 0.0809, 0.8634, 0.8471], ["O", 0.2599, 0.5618, 0.7745], ["O", 0.5059, 0.097, 0.5406], ["Sc", 0.9089, 0.1212, 0.5694], ["O", 0.1877, 0.106, 0.7568], ["O", 0.3019, 0.7101, 0.0457], ["Sc", 0.1666, 0.2893, 0.3587], ["Sc", 0.7677, 0.3269, 0.7762], ["O", 0.6582, 0.2723, 0.6415]]}, "structure_after_r2scan": {"lattice_angstrom": [[11.075, 0.092, -0.045], [0.092, 11.223, 0.071], [-0.045, 0.071, 11.192]], "sites_fractional": [["O", 0.9089, 0.2575, 0.6887], ["O", 0.0817, 0.4403, 0.4201], ["O", 0.1503, 0.6829, 0.3231], ["Sc", 0.1186, 0.0614, 0.2025], ["O", 0.6414, 0.34, 0.1053], ["O", 0.9583, 0.7944, 0.0676], ["Sc", 0.0929, 0.5218, 0.7981], ["O", 0.4202, 0.1786, 0.04], ["O", 0.0289, 0.2036, 0.2752], ["Sc", 0.1953, 0.1151, 0.5788], ["O", 0.1642, 0.3943, 0.1966], ["O", 0.5066, 0.6741, 0.8845], ["Sc", 0.4633, 0.9229, 0.481], ["Sc", 0.6736, 0.4087, 0.5256], ["O", 0.3933, 0.9536, 0.9269], ["Sc", 0.0487, 0.2263, 0.824], ["O", 0.59, 0.5326, 0.4172], ["Sc", 0.6967, 0.8633, 0.6265], ["O", 0.2798, 0.9582, 0.5332], ["Sc", 0.7975, 0.9188, 0.1413], ["Sc", 0.2209, 0.8347, 0.4086], ["Sc", 0.9944, 0.3768, 0.5766], ["Sc", 0.4642, 0.63, 0.5193], ["O", 0.5188, 0.7845, 0.6176], ["O", 0.1731, 0.9856, 0.0438], ["Sc", 0.2458, 0.8455, 0.9465], ["O", 0.6503, 0.4268, 0.8801], ["O", 0.8932, 0.6034, 0.269], ["Sr", 0.5012, 0.9949, 0.1234], ["O", 0.6738, 0.187, 0.8633], ["Sc", 0.658, 0.0735, 0.3895], ["O", 0.6068, 0.2673, 0.3818], ["Sc", 0.3098, 0.119, 0.9036], ["O", 0.4793, 0.0338, 0.3275], ["Sc", 0.7691, 0.0376, 0.8313], ["O", 0.396, 0.7728, 0.3964], ["O", 0.2975, 0.82, 0.7679], ["Sc", 0.1492, 0.8781, 0.6851], ["Sc", 0.4266, 0.1975, 0.3817], ["O", 0.2951, 0.244, 0.4948], ["Sc", 0.6255, 0.5761, 0.7769], ["Sc", 0.3191, 0.5651, 0.9369], ["Sc", 0.9417, 0.9005, 0.448], ["Sc", 0.5564, 0.1413, 0.704], ["O", 0.7491, 0.6102, 0.0056], ["Sc", 0.1414, 0.5974, 0.4874], ["O", 0.771, 0.4922, 0.6712], ["O", 0.8045, 0.912, 0.9517], ["Sc", 0.4713, 0.8355, 0.7932], ["Sc", 0.5717, 0.409, 0.259], ["Sc", 0.5333, 0.2976, 0.9563], ["Sc", 1.0, 0.7385, 0.2295], ["O", 0.4255, 0.2203, 0.8012], ["O", 0.6429, 0.8198, 0.1355], ["O", 0.0227, 0.5506, 0.6167], ["O", 0.8468, 0.0785, 0.4064], ["O", 0.6473, 0.904, 0.4532], ["O", 0.1407, 0.5087, 0.9728], ["O", 0.1638, 0.2421, 0.9829], ["O", 0.94, 0.047, 0.1293], ["O", 0.7923, 0.0153, 0.6528], ["O", 0.2653, 0.1633, 0.2566], ["O", 0.7081, 0.0636, 0.2088], ["O", 0.8418, 0.3871, 0.4507], ["O", 0.311, 0.5482, 0.4937], ["O", 0.7361, 0.7281, 0.7611], ["Sc", 0.853, 0.7322, 0.9253], ["O", 0.8437, 0.7767, 0.5409], ["O", 0.4045, 0.3564, 0.2687], ["Sc", 0.5845, 0.6764, 0.0538], ["Sr", 0.3398, 0.39, 0.6629], ["O", 0.1134, 0.7734, 0.5398], ["O", 0.9575, 0.6444, 0.8193], ["Sr", 0.3222, 0.5796, 0.2404], ["O", 0.0612, 0.2202, 0.5093], ["O", 0.092, 0.9233, 0.3172], ["O", 0.1195, 0.3586, 0.7215], ["O", 0.5447, 0.577, 0.1866], ["O", 0.5243, 0.515, 0.648], ["O", 0.5973, 0.9653, 0.7627], ["O", 0.0371, 0.9978, 0.5788], ["Sc", 0.0572, 0.3757, 0.0517], ["Sc", 0.3089, 0.2968, 0.1226], ["O", 0.8883, 0.3584, 0.1574], ["O", 0.916, 0.3651, 0.9139], ["Sr", 0.6973, 0.7111, 0.3335], ["O", 0.8669, 0.8433, 0.2936], ["Sc", 0.8728, 0.6429, 0.6619], ["O", 0.3968, 0.4167, 0.0051], ["Sc", 0.0005, 0.9622, 0.9712], ["Sc", 0.7744, 0.4307, 0.0257], ["Sc", 0.9355, 0.4424, 0.3105], ["Sc", 0.861, 0.172, 0.2279], ["O", 0.9391, 0.0927, 0.8654], ["O", 0.0818, 0.8615, 0.8497], ["O", 0.2618, 0.5604, 0.7726], ["O", 0.5099, 0.0952, 0.539], ["Sc", 0.9083, 0.1255, 0.569], ["O", 0.1878, 0.1051, 0.7586], ["O", 0.3087, 0.7072, 0.0456], ["Sc", 0.1639, 0.2868, 0.3585], ["Sc", 0.7666, 0.3267, 0.7761], ["O", 0.6544, 0.2766, 0.642]]}, "run_times": ["r²SCAN and HSE06 on the channel's crystal in our DFT code (8 atoms): 8 s on 16 vCPUs (Intel Xeon).", "melt and quench of the insulator on the channel with PET-MAD, 10 runs (278 atoms): 946 to 2,512 s each on 16 vCPUs (AMD EPYC, Intel Xeon).", "r²SCAN relaxation of the stack in our DFT code, 10 runs (374 atoms): 227 to 465 s each on 16 vCPUs (AMD EPYC, Intel Xeon).", "melt, quench and vibrations of the glass with PET-MAD, on its energy's gradient, 6 runs (103 atoms): 3,755 to 3,875 s each on 4 vCPUs (AMD EPYC).", "r²SCAN relaxation of the glass in our DFT code, 6 runs (103 atoms): 94 to 370 s each on 16 vCPUs (AMD EPYC, Intel Xeon).", "levels of the glass in our DFT code, once with HSE06 and twice with dielectric-dependent PBE0, 6 runs (103 atoms): 201 to 324 s each on 16 vCPUs (AMD EPYC)."]}